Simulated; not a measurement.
{"formula": "NiPd9Sn2", "space_group": "P4/mmm", "property": "magnetic ground state among collinear orders", "method": {"name": "r²SCAN", "program": "dft", "known_error": "On metals of V to Ni other than oxides and halides in our tests, it told rightly whether a magnet has a net moment or is an antiferromagnet in 82 of 96, made strong magnets' net moments 14% too large on average, and gave moments to 13 of 22 that have no magnetic order. Its competing phases and elements may have used any of our builds. Put on one zero, their energies agreed within 0.13 meV per atom in nine of ten, but about one magnetic run in fifty ended in another state."}, "notes": ["The moments are spins alone, and a site's is that within a sphere whose radius is about 0.4 of its atom's shortest bond.", "A label such as Pd1 counts that element's sites, in the structure's order.", "The values with spin–orbit coupling rest on a further run, with no atom moved and the spins started along c. All the others leave it out.", "Moments that are too large can reverse the polarisation's sign, as they do in iron.", "In our tests r²SCAN made most magnetic metals' net moments too large, a few by over half. A weak moment can be several times too large, and even a large one may not be real."], "caution": "Some of these results are doubtful; see the notes after them.", "structure": {"cell": {"a": 3.974, "c": 11.724}, "sites": [["Ni", "1a", 0, 0, 0], ["Pd", "1c", 0.5, 0.5, 0], ["Pd", "2e", 0, 0.5, 0.5], ["Pd", "2h", 0.5, 0.5, 0.3295], ["Pd", "4i", 0, 0.5, 0.1573], ["Sn", "2g", 0, 0, 0.3266]], "relaxed_in": "r²SCAN", "starting_structure": "a calculated one from the Alexandria database"}, "values": {"magnetic_order": "ferromagnetic", "kind_of_order_is_decided_in_this_method": false, "net_moment_μB_per_formula_unit": 2.14, "magnetisation_T": 0.13, "site_moments_μB": {"Ni": 1.28, "Pd1": 0.22, "Pd2": 0.03, "Pd3": 0.05, "Pd4": [0.16, 0.12]}, "spin_polarisation_at_fermi_level_percent": -29, "with_spin_orbit": {"sizes_of_spin_moments_μB": {"Ni": 1.29, "Pd": {"from": 0.02, "to": 0.18}}, "net_spin_moment_μB_per_formula_unit": 2.07}, "without_it_on_the_same_k_points": {"sizes_of_spin_moments_μB": {"Ni": 1.3, "Pd": {"from": 0.02, "to": 0.2}}, "net_spin_moment_μB_per_formula_unit": 2.12}, "list_of_orders_from_another_structure_or_filling": [{"order": "spins opposed in half of the Ni–Ni pairs at 3.97 Å and all at 11.69 Å", "energy_meV_per_magnetic_atom": -33}, {"order": "spins opposed in half of the Ni–Ni pairs at 3.97 Å and none at 11.69 Å", "energy_meV_per_magnetic_atom": -33}, {"order": "spins opposed in all of the Ni–Ni pairs at 3.97 Å and none at 11.69 Å", "energy_meV_per_magnetic_atom": -13.8}, {"order": "spins opposed in all of the Ni–Ni pairs at 3.97 Å and all at 11.69 Å", "energy_meV_per_magnetic_atom": -13.7}, {"order": "parallel spins", "energy_meV_per_magnetic_atom": 0}]}, "ground_state": {"method": "r²SCAN", "program": "dft", "energy_above_hull_meV_per_atom": 49}, "notes_on_the_results": {"notes": ["By their coarse meshes of k-points, the list's energies can be several meV off.", "The polarisation is averaged over about 0.1 eV, and is negative since it favours the minority spin.", "The magnetic order is undecided, since the lowest states are too close to rank with confidence. One of them has opposed spins and no net moment, and the values are for another.", "This is the lowest state found from seven collinear starts. The list's distances and energies, per Ni, are from rougher runs with fewer k-points, on the structure to which parallel spins first relaxed. With the two compared states relaxed and with the full k-points, the best other state lies 3.9 meV per Ni higher. The list leaves out further states, from +1.3 up.", "Parallel spins gain 54 meV per Ni by a distortion that changes the crystal's symmetry, to which an opposed order led, and the comparison allows for that.", "A distortion to a lower symmetry strains the crystal by up to 0.5% and shifts atoms by up to 0.03 Å, which is averaged out in the structure that is given.", "The list is from before parallel spins gained 54 meV per Ni, so its differences hold much of that gain, and aren't couplings of the spins."]}}